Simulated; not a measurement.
{"formula": "Ca2CoVO6", "space_group": "P2_1/m", "property": "relaxed structure and formation energy", "method": {"name": "r²SCAN+U (U = 2.3 eV on Co and 1 eV on V)", "program": "dft", "known_error": "On oxides and halides with a U in our tests, it missed measured formation enthalpies by 0.03 eV per atom and volumes by 1% on average. Its competing phases and elements may have used any of our builds. Put on one zero, their energies agreed within 0.13 meV per atom in nine of ten, but about one magnetic run in fifty ended in another state."}, "notes": ["A learned potential took the relaxation's first steps, and DFT finished it. No distortion of lower symmetry was looked for, except any that an order of spins or orbitals brings, so the crystal may be unstable against one.", "The hull is built from a list of measured and predicted phases of these elements, in the same method. Most of those were relaxed by a learned potential and then loosely by DFT, which in a few left the potential's cell as it was.", "The energies of the metals with a U, and of O₂, F₂ and Cl₂, each have a shift that is fitted to measured formation enthalpies.", "A label such as Ca1 counts that element's sites, in the structure's order.", "The formation energy is relative to fcc Ca, Co's fitted energy, V's fitted energy and O₂'s fitted energy.", "Our list of phases has no other structure of this formula, so none was compared.", "Its gap is called direct or indirect in the zone of the magnetic cell, which is twice as large as the crystal's primitive cell and folds its bands.", "In our tests on oxides, the gap in r²SCAN with a U missed measured ones by 0.5 eV on average, and was about as often too wide as too narrow.", "r²SCAN+U can choose the wrong magnetic order, or give one to a crystal that really has none."], "caution": "Some of these results are doubtful; see the notes after them.", "values": {"formation_energy_eV_per_atom": -2.527, "energy_above_hull_meV_per_atom": 88, "band_gap_eV": 1.47, "gap_is_direct": false, "least_direct_gap_eV": 1.62, "density_g_per_cm3": 4.41, "volume_Å3_per_atom": 10.77, "magnetic_order": "antiferromagnetic", "kind_of_order_is_decided_in_this_method": false, "net_moment_μB_per_formula_unit": 0.0, "dimensions_of_bonding": 3, "is_polar": false, "nearest_neighbours_Å": {"V–O": 1.86, "Co–O": 1.89, "Ca–O": 2.34}, "neighbours": {"Ca1": "10 O (8 at 2.34 to 2.60 and 2 at 3.06 to 3.10 Å) and 2 Co at 3.08 Å [2 more O at 3.27 Å]", "Ca2": "8 O at 2.35 to 2.60 Å [1 more O at 3.02 Å]", "Co": "6 O (2 at 1.89, 2 at 2.05 and 2 at 2.06 Å) [CoO₆ octahedron]", "V": "6 O (4 at 1.86 and 2 at 1.90 Å) [VO₆ octahedron]", "O1": "2 V at 1.90 Å (153° apart) and 2 Ca at 2.34 and 2.42 Å", "O2": "2 Co at 1.89 Å (156° apart) and 4 Ca (2 at 2.36 to 2.42 and 2 at 3.02 to 3.10 Å)", "O3 and O4": "1 V at 1.86 Å, 1 Co at 2.05 to 2.06 Å (V–O–Co 154 to 155°) and 3 Ca at 2.35 to 2.60 Å"}, "shortest_distances_of_other_pairs_Å": {"Ca–V": 3.09, "Co–Co": 3.7, "V–V": 3.7, "Ca–Ca": 3.73, "Co–V": 3.81}, "lowest_mixture_of_other_formulas": [{"formula": "Ca10V6O25", "space_group": "P-6", "share_of_atoms": 0.607, "formation_energy_eV_per_atom": -3.032, "structure_is_from": "the Materials Project"}, {"formula": "CaCo2O4", "space_group": "Pmmn", "share_of_atoms": 0.233, "formation_energy_eV_per_atom": -1.879, "structure_is_from": "the Materials Project"}, {"formula": "Ca5V3O12(O2)", "space_group": "P6_3/m", "share_of_atoms": 0.082, "formation_energy_eV_per_atom": -2.859, "structure_is_by_analogy": true}, {"formula": "Co3O4", "space_group": "Fd-3m", "share_of_atoms": 0.078, "formation_energy_eV_per_atom": -1.309, "structure_is_from": "the Materials Project"}], "energy_above_that_mixture_meV_per_atom": 88}, "structure": {"cell": {"a": 5.341, "b": 7.397, "c": 5.45, "beta": 90.12}, "sites": [["Ca", "2e", 0.0107, 0.25, 0.4508], ["Ca", "2e", 0.4915, 0.25, 0.955], ["Co", "2a", 0, 0, 0], ["V", "2d", 0.5, 0, 0.5], ["O", "2e", 0.5793, 0.25, 0.5199], ["O", "2e", 0.9288, 0.25, 0.0133], ["O", "4f", 0.2223, 0.0391, 0.6972], ["O", "4f", 0.3047, 0.0414, 0.2227]], "relaxed_in": "r²SCAN+U (U = 2.3 eV on Co and 1 eV on V)", "before_relaxation": {"source": "a calculated one from the Open Quantum Materials Database", "space_group": "P2_1/m", "cell": {"a": 5.321, "b": 7.414, "c": 5.46, "beta": 90.29}, "sites": [["Ca", "2e", 0.0116, 0.25, 0.4455], ["Ca", "2e", 0.4889, 0.25, 0.9515], ["Co", "2a", 0, 0, 0], ["V", "2d", 0.5, 0, 0.5], ["O", "2e", 0.5848, 0.25, 0.523], ["O", "2e", 0.9228, 0.25, 0.0134], ["O", "4f", 0.218, 0.0411, 0.696], ["O", "4f", 0.3058, 0.0447, 0.219]]}}, "notes_on_the_results": {"notes": ["Through its 10 O, Ca1 shares faces with 1 Ca, 2 Co and 2 V, edges with 4 Ca, 2 Co and 2 V, and corners with 9 Ca. Through its 8 O, Ca2 shares faces with 1 Ca and 2 V, edges with 4 Ca and 4 Co, and corners with 5 Ca and 2 V. Through its 6 O, Co shares faces with 2 Ca, edges with 6 Ca, and corners with 2 Co (Co–O–Co 156°) and 4 V. Through its 6 O, V shares faces with 4 Ca, edges with 2 Ca, and corners with 2 Ca, 4 Co and 2 V (V–O–V 153°).", "Occupations of the d shells' natural orbitals, out of 1 for each spin, with U = 2.3 eV on Co and 1 eV on V: Co, majority 1.00 × 3, 0.99, 0.97 and minority 0.99, 0.41, 0.21, 0.17, 0.16; V, 0.39, 0.37, 0.28, 0.27 × 2 in both spins.", "The electrons with a U may settle in several states, and this is the lowest that a search found in this cell."]}, "run_times": {"relaxation_and_ground_state": ["The learned potential PET-OMat, first guess at the structure, which DFT may not use (20 atoms): 8 s on 4 vCPUs (AMD EPYC).", "r²SCAN+U single point, 6 runs: from 16 s (20 atoms, 96 k-points, light settings) to 28 s (20 atoms, 54 k-points, spin-polarised) on 4 vCPUs (AMD EPYC), summing to 2.3 min.", "r²SCAN+U single point, 18 runs (spin-polarised): from 11 s (20 atoms, 96 k-points, light settings) to 50 s (40 atoms, 48 k-points, light settings) on 16 vCPUs (AMD EPYC), summing to 8.3 min.", "r²SCAN+U search for the lowest filling of the orbitals, 2 runs (spin-polarised, light settings): 43 s (40 atoms, 6 k-points) and 3.7 min (20 atoms, 12 k-points) on 4 vCPUs (AMD EPYC).", "r²SCAN+U relaxation, 7 runs: from 21 s (20 atoms, 96 k-points, 6 steps) to 74 s (40 atoms, 48 k-points, spin-polarised, 6 steps) on 16 vCPUs (AMD EPYC), summing to 4.9 min.", "r²SCAN+U single point with band energies, 4 runs (40 atoms, 105 k-points, spin-polarised): from 45 s (bands at 10 k-points) to 86 s (bands at 74 k-points) on 16 vCPUs (AMD EPYC), summing to 4.3 min.", "Together these used 5.1 vCPU-hours."]}}